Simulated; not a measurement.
{"formula": "Ba3GdInS6", "space_group": "R-3c", "property": "effective masses", "method": {"name": "r²SCAN+rVV10 without spin–orbit coupling or phonons, as the bare bands' conductivity masses, averaged over each edge's carriers at 300 K", "program": "The DFT code and BoltzTraP2 26.3.1", "known_error": "We have no test on magnets, whose masses depend strongly on the functional."}, "notes": ["A carrier's mass is the harmonic mean over directions.", "The distance to the next band is the least at one k-point, among the states within 0.1 eV of the edge.", "A density-of-states mass is that of one band with both spins which would hold as many carriers.", "Spin–orbit coupling on its heavy atoms can change the masses markedly.", "The moments are held in their order, which a real crystal may have lost at 300 K. Another order, even of nearly the same energy, can halve or double a heavy mass.", "Coordinates of k are in the reciprocal axes of the conventional cell.", "The remaining notes are on the crystal's structure and ground state.", "The gap in r²SCAN+rVV10 is typically 20 to 30% too narrow, by our tests.", "r²SCAN+rVV10 can choose the wrong magnetic order, or give one to a crystal that really has none."], "caution": "The crystal's structure or ground state is in some doubt; see the notes after the results.", "structure": {"cell": {"a": 12.107, "c": 13.84}, "sites": [["Ba", "18e", 0.3805, 0, 0.25], ["Gd", "6a", 0, 0, 0.25], ["In", "6b", 0, 0, 0], ["S", "36f", 0.0274, 0.1841, 0.3836]], "relaxed_in": "r²SCAN+rVV10", "starting_structure": "a measured one from the Crystallography Open Database"}, "values": {"electron_mass_mₑ": 0.9, "electron_masses_by_direction_mₑ": {"in the ab plane": 1.7, "along c": 0.46}, "electron_density_of_states_mass_mₑ": 0.61, "effective_density_of_conduction_states_at_300_K_per_cm3": 1.2e+19, "conduction_bottom_at": "Γ", "distance_to_the_next_conduction_band_of_its_spin_eV": 0.07, "distance_to_the_conduction_bottom_of_the_other_spin_eV": 0.05, "hole_mass_mₑ": 2.0, "hole_masses_by_direction_mₑ": {"in the ab plane": 1.9, "along c": 2.1}, "hole_density_of_states_mass_mₑ": 4.7, "effective_density_of_valence_states_at_300_K_per_cm3": 2.5e+20, "valence_top_at": "zone-boundary point k = (0.5, 0.5, 0)", "distance_to_the_next_valence_band_of_its_spin_eV": 0.0, "distance_to_the_valence_top_of_the_other_spin_eV": 0.01}, "ground_state": {"method": "r²SCAN+rVV10", "program": "dft", "energy_above_hull_meV_per_atom": 0, "magnetic_order": "ferromagnetic", "kind_of_order_is_decided_in_this_method": false}, "notes_on_the_results": {"notes": ["The remaining notes are on the crystal's structure and ground state.", "The magnetic order is undecided, since the lowest states are too close to rank with confidence."]}, "run_times": {"this_property": ["r²SCAN+rVV10 single point with band energies, 6 runs (22 atoms, 80 k-points, spin-polarised): from 26 s (bands at 16 k-points) to 2.7 min (bands at 320 k-points) on 16 vCPUs (AMD EPYC), summing to 11 min.", "BoltzTraP2, band interpolation and Boltzmann transport (22 atoms, 37 bands, 608 irreducible k-points): 20 s on 4 vCPUs (AMD EPYC).", "Together these used 3.0 vCPU-hours."]}}